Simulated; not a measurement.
{"formula": "RbVH2Cl8", "space_group": "P-1", "property": "band gap", "method": {"name": "HSE06, without phonons or spin–orbit coupling, but for the values that name the coupling", "program": "dft", "known_error": "We have no test on such crystals, and in our tests on other compounds of early transition metals HSE06 was usually wider than the measured gap, mostly an edge of absorption, by 0.4 to 1.0 eV."}, "notes": ["HSE06's band edges were sought on its k-mesh, at points where the ground state's bands lie at or near their edges, and where its own levels pointed to a narrower gap. So a place that symmetry doesn't fix is usually taken from those bands, and is only rough.", "Coordinates of k are in the reciprocal axes of the conventional cell."], "caution": "The crystal's structure or ground state is in some doubt; see the notes after the results.", "values": {"band_gap_eV": 1.95, "gap_type": "indirect", "valence_top_at": "near k = (−0.39, 0.22, 0.57)", "conduction_bottom_at": "Γ", "least_direct_gap_eV": 2.02, "least_direct_gap_at": "zone-boundary point k = (0.5, 0.5, 0)", "band_gap_with_spin_orbit_eV": 1.95}, "structure": {"cell": {"a": 6.003, "b": 6.172, "c": 8.487, "alpha": 61.64, "beta": 91.44, "gamma": 81.73}, "sites": [["Rb", "1a", 0, 0, 0], ["V", "1b", 0, 0, 0.5], ["H", "2i", 0.6151, 0.5394, 0.2823], ["Cl", "2i", 0.3043, 0.0039, 0.6559], ["Cl", "2i", 0.1037, 0.2991, 0.2442], ["Cl", "2i", 0.2064, 0.6976, 0.4512], ["Cl", "2i", 0.4478, 0.3251, 0.8905]], "relaxed_in": "r²SCAN+rVV10", "starting_structure": "a calculated one from the Alexandria database"}, "ground_state": {"method": "r²SCAN+rVV10", "program": "dft", "energy_above_hull_meV_per_atom": 18, "band_gap_eV": 1.06, "magnetic_order": "none"}, "notes_on_the_results": {"notes": ["Spin–orbit coupling doesn't change the gap in r²SCAN on this structure, and so is taken not to change HSE06's.", "The remaining notes are on the crystal's structure and ground state.", "The crystal's relaxation moved far from the starting structure.", "The crystal's strongest bonds, judged by their lengths, formed layers before its relaxation, and now form a three-dimensional network."]}, "run_times": {"this_property": ["HSE06 single point with band energies (12 atoms, 60 k-points, bands at 8 k-points): 33 s on 16 vCPUs (Intel Xeon).", "r²SCAN single point (12 atoms, 45 k-points): 18 s on 4 vCPUs (Intel Xeon).", "r²SCAN single point (12 atoms, 144 k-points): 11 s on 16 vCPUs (AMD EPYC).", "r²SCAN single point with band energies, 3 runs (12 atoms, 45 k-points): from 5 s (bands at 66 k-points) to 7 s (bands at 145 k-points) on 16 vCPUs, summing to 18 s.", "r²SCAN+SOC single point with band energies (12 atoms, 45 k-points, with a search for the band edges over many further k-points): 10 s on 16 vCPUs (Intel Xeon).", "Together these used 20 vCPU-minutes.", "Of these, the runs added for a study of the band edges with spin–orbit coupling (methods run: r²SCAN, r²SCAN+SOC) used 12 vCPU-minutes.", "A calculation may also rest on runs that weren't added for it."]}}